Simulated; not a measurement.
{"subject": "InP with As on 3.12% of the P sites (6.1×10²⁰ cm⁻³)", "series": ["Dopants on 3.12% of the P sites of InP (6.1×10²⁰ cm⁻³)", "As on P in InP"], "host": {"name": "InP", "space_group": "F-43m", "conventional_vectors_ang": {"a": [5.886, 0.0, 0.0], "b": [0.0, 5.886, 0.0], "c": [0.0, 0.0, 5.886]}, "about": "Its lattice was relaxed beforehand in our DFT code, with r²SCAN+rVV10.", "conduction_edge_at": "Γ", "valence_edge_at": "Γ"}, "cell": {"about": "One neutral dopant in a periodic cell with the undoped lattice, so the dopants form an ordered array, all of them substitutional, with no pairs, clusters or compensating defects. It doesn't show whether so much can be dissolved, or how much of it would be active in a real sample. In particular, one neutral dopant can't form a negative DX centre by taking another's electron.", "formula": "In32P31As", "nearest_dopants_apart_ang": 11.8, "vectors_ang": [[11.771, 0.0, 0.0], [0.0, 11.771, 0.0], [0.0, 0.0, 11.771]]}, "structure": {"method": "r²SCAN in VASP 6.6.1 (our patched build), on a k-mesh of 3×3×3, through Γ, with our own optimiser. PBEsol first relaxed 6 starts with no symmetry in a cell of 64 atoms: the dopant on its site, with its neighbours moved out or in, with a bond broken in either of two ways, and shaken. r²SCAN then relaxed the lowest few there, each with the symmetry that it nearly had, and the best once more with no symmetry and a bond stretched. A form with less symmetry is taken only if it's lower by about 0.03 eV. In r²SCAN, a dopant whose valence differs from the replaced atom's began with a moment, and unless one is given lost it, or was lower without it. A hybrid's own relaxation, which wasn't run, might trap a carrier that this leaves free.", "site": "P site, beside 4 In", "point_group": "-43m", "keeps_the_site's_symmetry": true, "dopant's_move_ang": 0.0, "bonds_ang": ["In 2.608", "In 2.608", "In 2.608", "In 2.608"], "the_replaced_atom's_bonds_ang": ["In 2.549", "In 2.549", "In 2.549", "In 2.549"], "atoms_near_the_dopant_ang": ["As 0.000 0.000 0.000", "In -1.506 -1.506 -1.506", "In -1.506 1.506 1.506", "In 1.506 -1.506 1.506", "In 1.506 1.506 -1.506", "P 0.001 2.954 2.954", "P -0.001 2.954 -2.954", "P -0.001 -2.954 2.954", "P 0.001 -2.954 -2.954", "P 2.954 0.001 2.954", "P 2.954 -0.001 -2.954", "P 2.954 2.954 0.001", "P 2.954 -2.954 -0.001", "P -2.954 -0.001 2.954", "P -2.954 0.001 -2.954", "P -2.954 2.954 -0.001", "P -2.954 -2.954 0.001"]}, "lattice_strain": {"method": "r²SCAN in VASP 6.6.1 (our patched build): the doped cell's stress, less the undoped cell's and corrected for the plane waves' cutoff and the forces left on its atoms, over the host's stiffness. This is the strain that would free the cell, to first order, averaged over the dopant's orientations. It includes the free carriers' own effect. The bands below are at the undoped lattice, and the gap's further change is the undoped host's under this strain, in r²SCAN.", "known_error": "Against measured lattices, for 17 dopants in Si, Ge, diamond, GaAs, GaSb and two oxides, the median error in the strain over the dopants' density was 0.25 Å³, or 9%, with every sign right, which passed our check. In those oxides, Nb's in SrTiO₃ was 1% too large, and Sn's in In₂O₃ 37% too small. It has no layered host.", "mean_linear_strain_percent": 0.101, "linear_strain_over_the_dopants'_density_ang3": 1.65, "gap's_further_change_eV": -0.018}, "bands": {"method": "Each method is a self-consistent run in VASP 6.6.1 (our patched build) on the structure above, with a Gaussian smearing of 0.08 eV and no spin–orbit coupling. Our own script unfolds its orbitals by projecting them on the host's Bloch states. A doped cell's band edge is where most of the weight of the host's edge state has gone, so the dopant's own states may lie in the gap beyond it. Where the dopant splits degenerate states, an edge or valley is the mean of those that fold onto one k-point of the cell. Changes are from the same cell with no dopant, and an edge's own shift is against the mean potential at the cores of the host's atoms beyond the dopant's neighbours. A share on an atom is that of the weight within all the atoms' spheres. Carriers count as free where over half of their orbital (or 35%, if that gives a whole number of them) lies on the host's few states nearest the edge, or nearly all on its nearest dozen, and the edge itself holds some. Two filled orbitals that share one such state evenly count as one. The plane waves reach 330 eV, with the PAW files As_GW, In_d_GW and P_GW. The array folds host states near the conduction edge onto each other, and the dopant's self-consistent potential mixes them. The scattering potential is the root-mean-square matrix element between those that first become nearly level, about 0.90 eV from the edge and 0.93 Å⁻¹ apart, times the cell's volume. Where a second band is nearly level at the same wavevector, the mean includes the element with it too, which may be zero by symmetry. In the Born approximation the rate of scattering between them goes as its square. It isn't a mobility, and says nothing of scattering between other states. It's left out where the dopant mixes them strongly with further levels.", "known_error": "For 11 isovalent dopants in tetrahedral hosts and In₂O₃, HSE06's change of gap, with the lattice free, always had the measured sign, and a median error of 0.02 eV, or 18% (15 to 34% in the meta-GGAs). It missed our check on the differences between one host's dopants. In our tests on F in ZnO and Al in Si, a cutoff of 620 eV with finer grids moved the meta-GGAs' change of gap, Fermi level and mass by at most 1%. For Al in 54 atoms of Si, a finer k-mesh moved HSE06's by 3%, 1% and under 1%. The array's shape matters. For 147 dopants in two shapes of cell, scaled to one concentration, r²SCAN's change of gap differed by a median of 0.012 eV (28% of it), and for one in ten by over 0.04 eV, or more than its own size. ", "HSE06, a screened hybrid": {"k_mesh": "2×2×2, shifted off Γ", "spin": "It was run without spin.", "outcome": "It gives no free carriers.", "undoped_gap_eV": 1.393, "gap_change_eV": -0.017, "conduction_edge": {"shift_eV": 0.0, "weight_kept_percent": 100, "on_the_dopant_percent": 1.4}, "valence_edge": {"shift_eV": 0.017, "weight_kept_percent": 100, "on_the_dopant_percent": 3.1}, "gap_between_the_cell's_filled_and_empty_bands_at_the_k_points_run_eV": 1.376, "conduction_band_at_the_level_that_one_electron_for_each_dopant_would_reach": {"slope_over_the_undoped_band's": 1.0, "at_each_pair_of_k_points": [1.01, 1.01, 1.01, 1.0], "with_only_the_seven_nearest_put_down_to_the_array": 1.0, "with_the_array's_own_slowing": 1.0, "weight_kept_percent": 100, "on_the_dopant_percent": 1.2, "mostly_in_its_shell": "s", "on_the_replaced_atom_when_undoped_percent": 1.3}, "scattering_potential_for_electrons_eV_ang3": 13.0}, "r²SCAN, a meta-GGA": {"k_mesh": "6×6×6, shifted off Γ", "spin": "It was run without spin.", "outcome": "It gives no free carriers.", "gap_change_eV": -0.015, "conduction_edge": {"shift_eV": 0.0, "weight_kept_percent": 100, "on_the_dopant_percent": 1.2}, "valence_edge": {"shift_eV": 0.015, "weight_kept_percent": 100, "on_the_dopant_percent": 3.0}, "gap_between_the_cell's_filled_and_empty_bands_at_the_k_points_run_eV": 1.061, "conduction_band_at_the_level_that_one_electron_for_each_dopant_would_reach": {"slope_over_the_undoped_band's": 1.0, "at_each_pair_of_k_points": [1.01, 1.01, 1.01, 1.0], "with_only_the_seven_nearest_put_down_to_the_array": 1.0, "with_the_array's_own_slowing": 1.0, "weight_kept_percent": 100, "on_the_dopant_percent": 1.1, "mostly_in_its_shell": "s", "on_the_replaced_atom_when_undoped_percent": 1.2}, "scattering_potential_for_electrons_eV_ang3": 14.0}, "TASK, a meta-GGA made for band gaps": {"k_mesh": "6×6×6, shifted off Γ", "spin": "It was run without spin.", "outcome": "It gives no free carriers.", "gap_change_eV": -0.02, "conduction_edge": {"shift_eV": -0.003, "weight_kept_percent": 100, "on_the_dopant_percent": 1.4}, "valence_edge": {"shift_eV": 0.017, "weight_kept_percent": 100, "on_the_dopant_percent": 3.1}, "gap_between_the_cell's_filled_and_empty_bands_at_the_k_points_run_eV": 1.794, "conduction_band_at_the_level_that_one_electron_for_each_dopant_would_reach": {"slope_over_the_undoped_band's": 1.01, "at_each_pair_of_k_points": [1.01, 1.01, 1.01, 1.0], "with_only_the_seven_nearest_put_down_to_the_array": 1.0, "with_the_array's_own_slowing": 1.0, "weight_kept_percent": 100, "on_the_dopant_percent": 1.3, "mostly_in_its_shell": "s", "on_the_replaced_atom_when_undoped_percent": 1.4}, "scattering_potential_for_electrons_eV_ang3": 13.0}, "LAK, a meta-GGA made for gaps and bonding": {"k_mesh": "6×6×6, shifted off Γ", "spin": "It was run without spin.", "outcome": "It gives no free carriers.", "gap_change_eV": -0.017, "conduction_edge": {"shift_eV": 0.001, "weight_kept_percent": 100, "on_the_dopant_percent": 1.3}, "valence_edge": {"shift_eV": 0.018, "weight_kept_percent": 100, "on_the_dopant_percent": 3.1}, "gap_between_the_cell's_filled_and_empty_bands_at_the_k_points_run_eV": 1.582, "conduction_band_at_the_level_that_one_electron_for_each_dopant_would_reach": {"slope_over_the_undoped_band's": 1.0, "at_each_pair_of_k_points": [1.01, 1.01, 1.01, 1.0], "with_only_the_seven_nearest_put_down_to_the_array": 1.0, "with_the_array's_own_slowing": 1.0, "weight_kept_percent": 100, "on_the_dopant_percent": 1.2, "mostly_in_its_shell": "s", "on_the_replaced_atom_when_undoped_percent": 1.3}, "scattering_potential_for_electrons_eV_ang3": 14.0}, "agreement": "The methods agree on the number of free carriers. At the undoped lattice the gap narrows in HSE06, r²SCAN, TASK and LAK."}, "run_times": ["PBEsol relaxation of a doped cell in VASP, 6 runs (64 atoms): 184 to 590 s each on 8 vCPUs (AMD EPYC, Intel Xeon).", "r²SCAN relaxation of a doped cell in VASP (64 atoms): 498 s on 16 vCPUs (AMD EPYC).", "r²SCAN relaxation of a doped cell in VASP (64 atoms): 2,039 s on 32 vCPUs (AMD EPYC).", "r²SCAN stress of the doped cell in VASP (64 atoms): 1,004 s on 32 vCPUs (AMD EPYC).", "r²SCAN stress of the undoped cell in VASP (64 atoms): 1,333 s on 32 vCPUs (AMD EPYC).", "r²SCAN bands of the doped cell in VASP (64 atoms): 933 s on 32 vCPUs (Intel Xeon).", "r²SCAN bands of the undoped cell in VASP (64 atoms): 1,110 s on 32 vCPUs (AMD EPYC).", "TASK bands of the doped cell in VASP (64 atoms): 1,127 s on 32 vCPUs (AMD EPYC).", "TASK bands of the undoped cell in VASP (64 atoms): 1,050 s on 32 vCPUs (AMD EPYC).", "LAK bands of the doped cell in VASP (64 atoms): 1,137 s on 32 vCPUs (AMD EPYC).", "LAK bands of the undoped cell in VASP (64 atoms): 1,338 s on 32 vCPUs (AMD EPYC).", "HSE06 bands of the doped cell in VASP (64 atoms): 5,452 s on 32 vCPUs (AMD EPYC).", "HSE06 bands of the undoped cell in VASP (64 atoms): 7,605 s on 32 vCPUs (AMD EPYC)."]}